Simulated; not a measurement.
{"formula": "SrNiRhAs2", "space_group": "I-4m2", "property": "optical response and colour of a metal", "method": {"name": "r²SCAN", "program": "dft", "known_error": "In our tests on 21 metals, its reflectance near 633 nm missed the measured one by 4 percentage points in the median, but by 19 to 28 in copper, TiN and AuAl₂, and in an earlier test by 38 in VN."}, "notes": ["The spectrum is that of independent particles, without local fields or spin–orbit coupling. The free electrons' damping isn't calculated, but taken as 0.1 eV. The transitions between bands are smeared by 0.1 eV, and their lifetimes, which would smooth peaks and dips, are left out.", "A reflectance is a flat surface's at normal incidence, and the colour is that of its mirror reflection in daylight. They and ε are means over polarisations. The film is free-standing and has that mean ε, and the sunlight is AM1.5G. The sphere is far smaller than the wavelength, and a value for a range is a mean over photon energy.", "The lowest plasmon is taken as the first energy at which ε₁ rises through zero with an ε₂ under 2, or under 5 if that zero is sharp. The strongest peak of energy loss can lie far higher. Over 8 eV ε₁ often grazes zero, so the plasmon can be many eV wide, and another zero could have counted. Its energy hasn't been tested against measurement."], "caution": "The crystal's structure or ground state is in some doubt; see the notes after the results.", "values": {"unscreened_plasma_energy_of_free_electrons_eV": 4.25, "least_unscreened_plasma_energy_over_polarisations_eV": 3.07, "polarisation_of_plasmon_and_onset": "across c", "lowest_plasmon_eV": 15.51, "interband_onset_eV": null, "reflectance_percent": {"450 nm": 36, "550 nm": 39, "633 nm": 48, "650 nm": 49}, "permittivity_at_633_nm": {"ε1": -0.76, "ε2": 8.8}, "interband_ε2": {"0.5 eV": 48, "0.75 eV": 36, "1 eV": 17, "1.25 eV": 16, "1.5 eV": 11, "2 eV": 8.6, "3 eV": 8.1, "5 eV": 6.6}, "plasmonic_quality_−ε1/ε2_at_633_nm": 0.09, "colour_CIELAB": {"L*": 70, "a*": 4, "b*": 5, "C*": 7}, "sunlight_absorbed_by_an_opaque_piece_percent": 45, "daylight_through_a_10_nm_film_percent": 43, "width_of_hyperbolic_range_eV": 0.0, "absorption_of_a_small_sphere_in_water_um2_per_um3": {"400 to 700 nm": 25, "700 to 1350 nm": 9.2}, "mean_interband_ε2_from_800_to_2500_nm": 24}, "structure": {"cell": {"a": 4.106, "c": 11.486}, "sites": [["Sr", "2a", 0, 0, 0], ["Ni", "2c", 0, 0.5, 0.25], ["Rh", "2d", 0, 0.5, 0.75], ["As", "4e", 0, 0, 0.3582]], "relaxed_in": "r²SCAN", "starting_structure": "a calculated one from the Open Quantum Materials Database"}, "ground_state": {"method": "r²SCAN", "program": "dft", "energy_above_hull_meV_per_atom": 44, "magnetic_order": "none"}, "notes_on_the_results": {"notes": ["The free electrons' plasma energy is 4.25 eV (4.7 across c and 3.1 along c). The plasmon is given for light polarised across c, where the crystal conducts best. That polarisation's ε₁ first rises through zero at 1.82 eV, but with an ε₂ of 11 that is too damped to count as a plasmon. The lowest zero that is sharp, or has little loss, is the plasmon at 15.51 eV.", "Up to 8 eV, the mean ε₂ of the transitions between bands has a local peak of 7.5 at 4.6 eV. For light polarised across c, the ε₂ of the transitions between bands is already over 1 at 0.3 eV, the lowest energy that is looked at, so no onset is given. A clear window, in which it stays under 1 just above the plasmon, is looked for only where the plasmon lies under 5 eV.", "At 633 nm, by axis, ε is 1.1 + 11i across c and −4.5 + 4.2i along c. Depending on the polarisation, it reflects 42% across c and 60% along c, a contrast of 18 points.", "Between 0.5 and 5 eV, a small sphere of it in water absorbs with its most prominent peak at 2.05 eV, where its cross-section for each volume is 30 μm² per μm³ and ε is −3.0 + 3.7i for the polarisation that absorbs most. By 5 eV that cross-section has risen further, to 51. The sphere's plasmon needs ε₁ near −3.5 and a small ε₂.", "From 2.43 eV to 3.67 eV, ε₁ is negative for one polarisation and positive for another, and that is the widest of several such stretches. But to count as hyperbolic it has to be larger in size than ε₂ in both, and no such range is 0.05 eV wide. Within that stretch it comes nearest at 3.16 eV, where ε is −2.7 + 8.0i across c and 3.6 + 2.7i along c.", "The remaining notes are on the crystal's structure and ground state.", "Another structure of this formula, one built by analogy with a form of LaNiRhAs₂, in space group P4/nmm, lies 38 meV per atom below the crystal."]}, "run_times": {"this_property": ["r²SCAN single point with independent-particle optics (5 atoms, 800 k-points, 400-point k-mesh for the optics, 84 bands, k·p interpolation between the k-points): 48 s on 4 vCPUs (Intel Xeon)."]}}